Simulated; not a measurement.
{"formula": "CsK(ClO4)2", "space_group": "R-3m", "property": "Bader charges", "method": {"name": "r²SCAN, with Bader's analysis of the density", "program": "our DFT code", "known_error": "In our tests on over 100 crystals, our DFT code's and VASP's mean charges of an element differed by 0.01 e in the median, and by about 0.3 e at most, in perchlorates, where our DFT code's match a calculation with all the electrons."}, "notes": ["A Bader charge is not an oxidation state: in a salt it's usually smaller, and in an alloy it also counts how the atoms share the space.", "Our own script averages the atoms' charges, and gives any maximum of the density on a bond between two like atoms of a non-metal or metalloid to those atoms.", "The remaining notes are on the crystal's structure and ground state.", "The gap in r²SCAN is typically 20 to 30% too narrow, by our tests."], "structure": {"cell": {"a": 5.724, "c": 21.769}, "sites": [["Cs", "3a", 0, 0, 0], ["K", "3b", 0, 0, 0.5], ["Cl", "6c", 0, 0, 0.2342], ["O", "6c", 0, 0, 0.1678], ["O", "18h", 0.1377, 0.8623, 0.2569]], "relaxed_in": "r²SCAN", "starting_structure": "a calculated one from the Materials Project"}, "values": {"mean_charges_e": {"Cs": 0.94, "K": 0.91, "Cl": 3.32, "O": -1.06}, "mean_basin_volumes_Å3": {"Cs": 36.1, "K": 19.3, "Cl": 5.4, "O": 17.1}}, "ground_state": {"method": "r²SCAN", "program": "our DFT code", "energy_above_hull_meV_per_atom": 21, "magnetic_order": "none"}, "run_times": {"this_property": ["Our DFT code, r²SCAN single point with Bader charges (12 atoms, 196 k-points): 12 s on 4 vCPUs (AMD EPYC)."]}}